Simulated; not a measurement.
{"formula": "ScCuAuAl", "space_group": "F-43m", "property": "relaxed structure and formation energy", "method": {"name": "r²SCAN", "program": "our DFT code", "known_error": "On alloys and other crystals with few anions or none in our tests, it missed measured formation enthalpies by 0.05 eV per atom and volumes by 1.5% on average. Its competing phases and elements may have used any of our builds. Put on one zero, their energies agreed within 0.13 meV per atom in nine of ten, but about one magnetic run in fifty ended in another state."}, "notes": ["A learned potential took the relaxation's first steps, and DFT finished it. No distortion of lower symmetry was looked for, except any that an order of spins or orbitals brings, so the crystal may be unstable against one.", "The values with spin–orbit coupling rest on a further run, with no atom moved. All the others leave it out. In our tests on six compounds, our DFT code and VASP differed by 0.01 eV per atom on average in the coupling's effect on the formation energy.", "The hull is built from a list of measured and predicted phases of these elements, in the same method. Most of those were relaxed by a learned potential and then loosely by DFT, which in a few left the potential's cell as it was.", "In our tests the cohesive energies of 22 transition metals missed by 0.4 eV per atom on average, and a compound carries its elements' errors in proportion.", "The states at the Fermi level are averaged over about 0.1 eV.", "The formation energy is relative to hcp Sc (ferromagnetic in r²SCAN, unlike the real metal; the moments lower that metal by about 40 meV per Sc atom), fcc Cu, fcc Au and fcc Al.", "Our list of phases has no other structure of this formula, so none was compared."], "values": {"formation_energy_eV_per_atom": -0.584, "energy_above_hull_meV_per_atom": 48, "cohesive_energy_eV_per_atom": 4.32, "band_gap_eV": 0.0, "states_at_fermi_level_per_eV_per_atom": 0.38, "unenhanced_sommerfeld_coefficient_mJ_per_K2_per_mol_of_atoms": 0.9, "density_g_per_cm3": 8.55, "volume_Å3_per_atom": 16.14, "magnetic_order": "none", "formation_energy_with_spin_orbit_eV_per_atom": -0.604, "band_gap_with_spin_orbit_eV": 0.0, "states_at_fermi_level_with_spin_orbit_per_eV_per_atom": 0.4, "dimensions_of_bonding": 3, "is_polar": false, "nearest_neighbours_Å": {"Cu–Al": 2.76, "Sc–Au": 2.76, "Sc–Cu": 2.76}, "neighbours": {"Sc": "4 Cu at 2.76 Å, 4 Au at 2.76 Å and 6 Al at 3.18 Å", "Cu": "4 Sc at 2.76 Å, 4 Al at 2.76 Å and 6 Au at 3.18 Å", "Au": "4 Sc at 2.76 Å, 4 Al at 2.76 Å and 6 Cu at 3.18 Å", "Al": "4 Cu at 2.76 Å, 4 Au at 2.76 Å and 6 Sc at 3.18 Å"}, "lowest_mixture_of_other_formulas": [{"formula": "ScAuAl", "space_group": "P-62c", "share_of_atoms": 0.46, "formation_energy_eV_per_atom": -0.824, "structure_is_from": "the Materials Project"}, {"formula": "Sc6Cu16Al7", "space_group": "Fm-3m", "share_of_atoms": 0.234, "formation_energy_eV_per_atom": -0.403, "structure_is_by_analogy": true}, {"formula": "Cu3Al", "space_group": "Pmmn", "share_of_atoms": 0.161, "formation_energy_eV_per_atom": -0.199, "structure_is_from": "the Materials Project"}, {"formula": "ScAu2", "space_group": "I4/mmm", "share_of_atoms": 0.145, "formation_energy_eV_per_atom": -0.874, "structure_is_from": "the Materials Project"}], "energy_above_that_mixture_meV_per_atom": 48}, "structure": {"cell": {"a": 6.369}, "sites": [["Sc", "4a", 0, 0, 0], ["Cu", "4c", 0.25, 0.25, 0.25], ["Au", "4d", 0.75, 0.75, 0.75], ["Al", "4b", 0.5, 0.5, 0.5]], "relaxed_in": "r²SCAN", "before_relaxation": {"source": "a calculated one from the Alexandria database", "space_group": "F-43m", "cell": {"a": 6.424}, "sites": [["Sc", "4a", 0, 0, 0], ["Cu", "4c", 0.25, 0.25, 0.25], ["Au", "4d", 0.75, 0.75, 0.75], ["Al", "4b", 0.5, 0.5, 0.5]]}}, "notes_on_the_results": {"notes": ["No lower state came from starting with parallel spins."]}, "run_times": {"relaxation_and_ground_state": ["The learned potential PET-MAD, first guess at the structure, which DFT may not use (4 atoms): 12 s on 4 vCPUs (AMD EPYC).", "Our DFT code, r²SCAN single point, 4 runs (4 atoms): from 5 s (8×8×8 k-mesh, light settings) to 8 s (8×8×8 k-mesh, spin-polarised, light settings) on 4 vCPUs (AMD EPYC), summing to 25 s.", "Our DFT code, r²SCAN relaxation, 2 runs (4 atoms, 4 steps): 9 s (8×8×8 k-mesh) and 16 s (15×15×15 k-mesh) on 4 vCPUs (AMD EPYC).", "Our DFT code, r²SCAN single point with band energies (4 atoms, 9×9×9 k-mesh, bands at 132 k-points): 9 s on 4 vCPUs (AMD EPYC).", "Our DFT code, r²SCAN single point with density of states (4 atoms, 13×13×13 k-mesh): 13 s on 4 vCPUs (AMD EPYC).", "Our DFT code, r²SCAN+SOC single point with density of states (4 atoms, 13×13×13 k-mesh): 9 s on 16 vCPUs (AMD EPYC).", "Together these used 8.0 vCPU-minutes."]}}